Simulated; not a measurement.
{"formula": "Tl3MnIn3I8", "space_group": "R-3m", "property": "magnetic ground state among collinear orders", "method": {"name": "r²SCAN+U+rVV10 (U = 1.7 eV on Mn)", "program": "dft", "known_error": "On oxides and halides with a U in our tests, it told rightly whether a magnet has a net moment or is an antiferromagnet in 158 of 184, missed measured ordered moments by 0.3 μB on average, and gave an order to 10 of 11 that really have none. Its competing phases and elements may have used any of our builds. Put on one zero, their energies agreed within 0.13 meV per atom in nine of ten, but about one magnetic run in fifty ended in another state."}, "notes": ["The moments are spins alone, and a site's is that within a sphere whose radius is about 0.4 of its atom's shortest bond.", "The values with spin–orbit coupling rest on a further run, with no atom moved and the spins started along c. All the others leave it out.", "In our tests on five chlorides and bromides, the gap in r²SCAN with a U was up to 1.5 eV too narrow.", "With spin–orbit coupling a gap in r²SCAN+U+rVV10 is usually too narrow, so it needn't be nearer the real one than the gap without."], "caution": "Some of these results are doubtful; see the notes after them.", "values": {"magnetic_order": "antiferromagnetic", "kind_of_order_is_decided_in_this_method": true, "net_moment_μB_per_formula_unit": 0.0, "site_moments_μB": {"Mn": [4.66, -4.66]}, "with_spin_orbit": {"sizes_of_spin_moments_μB": {"Mn": 4.66}}, "without_it_on_the_same_k_points": {"sizes_of_spin_moments_μB": {"Mn": 4.66}}, "list_of_orders": [{"order": "the ground state's order (spins opposed in 2/3 of the Mn–Mn pairs at 9.68 Å and 2/3 at 9.71 Å)", "energy_meV_per_magnetic_atom": -0.7}, {"order": "spins opposed in 2/3 of the Mn–Mn pairs at 9.68 Å and 1/3 at 9.71 Å", "energy_meV_per_magnetic_atom": -0.6}, {"order": "spins opposed in none of the Mn–Mn pairs at 9.68 Å and all at 9.71 Å", "energy_meV_per_magnetic_atom": -0.5}, {"order": "parallel spins", "energy_meV_per_magnetic_atom": 0}]}, "structure": {"cell": {"a": 9.683, "c": 23.825}, "sites": [["Tl", "9d", 0.5, 0, 0.5], ["Mn", "3a", 0, 0, 0], ["In", "9e", 0.5, 0, 0], ["I", "6c", 0, 0, 0.2511], ["I", "18h", 0.1447, 0.8553, 0.0715]], "relaxed_in": "r²SCAN+U+rVV10 (U = 1.7 eV on Mn)", "starting_structure": "a calculated one from the Alexandria database"}, "ground_state": {"method": "r²SCAN+U+rVV10", "program": "dft", "energy_above_hull_meV_per_atom": 67}, "notes_on_the_results": {"notes": ["By their coarse meshes of k-points, the list's energies can be several meV off.", "Spins are opposed in 2/3 of the Mn–Mn pairs at 9.68 Å and in 2/3 at 9.71 Å. The spins form alternating (012) layers, 6.9 Å apart. With its spins parallel, the net moment is 5.00 μB per formula unit, which counts the spin outside the spheres too. The spins lie 9.7 Å or more apart and hardly couple, so they would be paramagnetic at all but the lowest temperatures.", "This is the lowest state found from four collinear starts. The list's distances and energies, per Mn, are from rougher runs with fewer k-points, on the structure relaxed from parallel spins. With the full k-points, and relaxed only where that promised a gain, this state lies 0.6 meV per Mn below parallel spins. Relaxing this order promised next to no gain, so its structure is the one to which the parallel start relaxed.", "The ground state's band edges weren't searched for again with spin–orbit coupling, so its gap with that may be too wide."]}}